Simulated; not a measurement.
{"formula": "Li3PO4", "space_group": "Pmn2_1", "property": "point defect", "of": {"defect": "F on O's site", "site": ["O", "2a", 0, 0.8198, 0.8285]}, "method": {"name": "HSE06 supercell at one k-point, with the atoms held where r²SCAN left them after a search in PBEsol, and corrected for its size", "program": "VASP 6.6.1, with our DFT code for the band gap and the permittivities, and pydefect 0.10.1 for the correction"}, "notes": ["Charges from +1 to −1 were calculated, in a supercell of 128 atoms whose images lie 11.4 Å apart. There, at one mean-value k-point, away from Γ, VASP relaxed twelve defect structures with PBEsol, and then, with r²SCAN, the best at each charge that the defect held. A relaxation stops, often at its first step in the second functional, once it is predicted to gain under 4 meV more in the first or 8 meV in the second, and that gain is counted. One that runs out of steps may have up to 50 meV left. The size correction (after Kumagai and Oba) uses a static permittivity of 5.0 to 5.7 by axis. Of three sites it is on the one that is lowest at a charge of +1, by 0.03 and 0.04 eV in PBEsol. Its other charges were started only there, and on another site its levels may differ.", "Only the nearest neighbours are listed, so longer bonds may be left out.", "The remaining notes are on the crystal's structure and ground state.", "The gap in r²SCAN is typically 20 to 30% too narrow, by our tests."], "caution": "Some of these results are doubtful; see the notes after them.", "values": {"host_band_gap_eV": 8.01, "stable_charges": [1, -1], "transition_levels": [{"charges": "+1/-1", "above_valence_band_eV": 5.14, "below_conduction_band_eV": 2.87}]}, "structure": {"cell": {"a": 6.086, "b": 5.213, "c": 4.83}, "sites": [["Li", "2a", 0, 0.1581, 0], ["Li", "4b", 0.2473, 0.3272, 0.5009], ["P", "2a", 0, 0.8254, 0.509], ["O", "2a", 0, 0.1065, 0.4072], ["O", "2a", 0, 0.8198, 0.8285], ["O", "4b", 0.2082, 0.6865, 0.4026]], "relaxed_in": "r²SCAN", "starting_structure": "a measured one from the Crystallography Open Database"}, "ground_state": {"method": "r²SCAN", "program": "our DFT code", "energy_above_hull_meV_per_atom": 0, "magnetic_order": "none"}, "notes_on_the_results": {"notes": ["VASP then ran HSE06 on three of the defect's structures and on the perfect cell, with the atoms held. Those are the states that were stable in r²SCAN or might become so, and the hybrid hasn't tested any other charge. The valence-band top is the perfect cell's highest level, moved by r²SCAN's step from its k-point to the true top, and the gap of 8.0 eV is HSE06's by our DFT code.", "As the Fermi level rises through the gap, the defect's charge goes from +1 to −1. (+1/−1) lies 5.14 eV above the valence-band top and 2.87 eV below the conduction-band bottom. It takes more than one electron at once (negative U), and there the charge 0 lies 0.19 eV higher.", "Counting from the valence-band top, the study from r²SCAN's energies, in the same gap, has (+1/−1) at 5.08 eV.", "At a charge of +1, it has 1 P at 1.67 Å and 3 Li at 2.07 to 2.17 Å, where O had 1 P at 1.54 Å and 3 Li at 1.91 to 1.95 Å. At a charge of −1, it has 3 Li at 1.71 to 1.80 Å, where O had 1 P at 1.54 Å and 3 Li at 1.91 to 1.95 Å (of which 1 P is now 2.90 Å away), and lies 0.6 Å off the site, and one P atom has moved 0.8 Å away from the defect's site.", "HSE06 often makes so wide a gap too narrow, by a few tenths of an eV or, in the widest, by over 2 eV, so levels may lie further from one edge or both than is given, and one just inside the true gap may be missed."], "on_the_method": {"known_error": "Twenty donors' levels were 0.13 eV from measured ones on average, but the eight deeper than 0.1 eV were 0.3 off and the worst 1.2."}}, "run_times": {"this_property": ["Our DFT code, r²SCAN single point (16 atoms, 72 k-points): 5 s on 4 vCPUs (AMD EPYC 9R45).", "Our DFT code, HSE06 single point with band energies (16 atoms, 36 k-points, bands at 4 k-points): 35 s on 16 vCPUs (AMD EPYC).", "Our DFT code, r²SCAN single point with band energies (16 atoms, 108 k-points, bands at 4 k-points): 9 s on 4 vCPUs (AMD EPYC).", "Our DFT code, r²SCAN DFPT Γ-point phonons, permittivity and Born charges with their ground state (16 atoms, 72 k-points, further k-points of its own for the field's response): 23 s on 16 vCPUs (AMD EPYC).", "pydefect, finite-size charge corrections, 13 runs: 2 to 3 s each on 4 vCPUs, summing to 28 s.", "Its runs, timed or not, include those on the perfect crystal, and the semilocal search for the defect's structures."]}}